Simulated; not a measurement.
{"formula": "CrMn4Co10Si5", "space_group": "R-3m", "property": "magnetic ground state among collinear orders", "method": {"name": "r²SCAN", "program": "dft", "known_error": "On metals of V to Ni other than oxides and halides in our tests, it told rightly whether a magnet has a net moment or is an antiferromagnet in 82 of 96, made strong magnets' net moments 14% too large on average, and gave moments to 13 of 22 that have no magnetic order. Its competing phases and elements may have used any of our builds. Put on one zero, their energies agreed within 0.13 meV per atom in nine of ten, but about one magnetic run in fifty ended in another state."}, "notes": ["The moments are spins alone, and a site's is that within a sphere whose radius is about 0.4 of its atom's shortest bond.", "A label such as Mn1 counts that element's sites, in the structure's order.", "The polarisation is averaged over about 0.1 eV.", "r²SCAN can give a metal moments that are too large, or that the real one lacks, and can choose the wrong order."], "caution": "Some of these results are doubtful; see the notes after them.", "structure": {"cell": {"a": 3.949, "c": 48.37}, "sites": [["Cr", "3a", 0, 0, 0], ["Mn", "6c", 0, 0, 0.2], ["Mn", "6c", 0, 0, 0.4], ["Co", "6c", 0, 0, 0.0499], ["Co", "6c", 0, 0, 0.15], ["Co", "6c", 0, 0, 0.2501], ["Co", "6c", 0, 0, 0.3499], ["Co", "6c", 0, 0, 0.4499], ["Si", "3b", 0, 0, 0.5], ["Si", "6c", 0, 0, 0.1002], ["Si", "6c", 0, 0, 0.3002]], "relaxed_in": "r²SCAN", "starting_structure": "a calculated one from the Materials Project"}, "values": {"magnetic_order": "ferromagnetic", "kind_of_order_is_decided_in_this_method": true, "net_moment_μB_per_formula_unit": 24.0, "magnetisation_T": 1.28, "site_moments_μB": {"Cr": 1.99, "Mn1": 3.1, "Mn2": 3.07, "Co1": 1.08, "Co2": 1.1, "Co3": 1.1, "Co4": 1.04, "Co5": 1.07, "Si1": -0.07, "Si2": -0.06, "Si3": -0.06}, "spin_polarisation_at_fermi_level_percent": 100, "whole_band_gap_of_the_insulating_spin_eV": 1.65, "list_of_orders": [{"order": "parallel spins", "energy_meV_per_magnetic_atom": 0}, {"order": "spins opposed in none of the Co5–Mn2 pairs at 2.41 Å, none of the Co1–Cr pairs at 2.42 Å, none of the Co4–Cr pairs at 2.42 Å and 1/4 of the Co2–Mn1 pairs at 2.42 Å", "energy_meV_per_magnetic_atom": 41}, {"order": "spins opposed in none of the Co5–Mn2 pairs at 2.41 Å, all of the Co1–Cr pairs at 2.42 Å, all of the Co4–Cr pairs at 2.42 Å and none of the Co2–Mn1 pairs at 2.42 Å", "energy_meV_per_magnetic_atom": 42}, {"order": "spins opposed in all of the Co5–Mn2 pairs at 2.41 Å, none of the Co1–Cr pairs at 2.42 Å, none of the Co4–Cr pairs at 2.42 Å and none of the Co2–Mn1 pairs at 2.42 Å", "energy_meV_per_magnetic_atom": 76}]}, "ground_state": {"method": "r²SCAN", "program": "dft", "energy_above_hull_meV_per_atom": 0}, "notes_on_the_results": {"notes": ["By their coarse meshes of k-points, the list's energies can be several meV off.", "This is the lowest state found from 55 collinear starts. The list's distances and energies, per Cr or Mn or Co atom, are from rougher runs with fewer k-points, on the structure relaxed from parallel spins. With the two compared states relaxed and with the full k-points, the best other state lies 37 meV per Cr or Mn or Co atom higher. The list leaves out further states, from +60 up.", "It is a half-metal, with its gap in the minority spin."]}}